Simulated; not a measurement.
{"series": "Responses to fields and strains: Al0.67Sc0.33N with n B on cation sites, in a cell of 48 formula units, as a film at +2% strain", "what_changes": "the number n", "about": "These values are gathered from the members' own records, and the series may have further members that aren't given here. A pair of members is compared in the methods that have both. The methods disagree on it if two put it in opposite orders, each by more than any stated margin, and it's otherwise too close to tell if one is within that margin. Signs are counted likewise. A percentage is null where the mean size is within the margin. Agreement between methods doesn't show that they're right.", "quantities": [{"quantity": "the wurtzite phase's static permittivity along c", "methods_and_checks": ["DFT, for one domain at 0 K, from structures that the learned potential PET-MAD proposed. Each functional has its own relaxations. Against measurements, the static permittivity of stress-free cells in r²SCAN+rVV10 had errors of −35 to +15% (9 values) in AlN and its alloys."], "members": [{"member": "n = 0 (Al32Sc16N48)", "r²SCAN+rVV10": 14.95, "r²SCAN": 14.81, "PBEsol": 16.49, "LDA": 16.45}, {"member": "n = 4 (Al28Sc16B4N48)", "r²SCAN+rVV10": 17.77, "r²SCAN": 17.91, "PBEsol": 19.94, "LDA": 19.63}, {"member": "n = 8 (Al24Sc16B8N48)", "r²SCAN+rVV10": 18.02, "r²SCAN": 17.97, "PBEsol": 20.28, "LDA": 19.86}], "agreement": {"margin": 0.05, "all methods": {"on_each_member's_sign": {"agree": 3, "disagree": 0}, "on_each_pair's_order": {"agree": 3, "disagree": 0}}, "r²SCAN against r²SCAN+rVV10": {"on_each_member's_sign": {"agree": 3, "disagree": 0}, "on_each_pair's_order": {"agree": 3, "disagree": 0}, "mean_difference": -0.0167, "mean_absolute_difference_as_percent_of_the_mean_size": 0.7, "mean_absolute_difference_in_changes_between_members_as_percent_of_their_mean_size": 9.1}, "PBEsol against r²SCAN+rVV10": {"on_each_member's_sign": {"agree": 3, "disagree": 0}, "on_each_pair's_order": {"agree": 3, "disagree": 0}, "mean_difference": 1.99, "mean_absolute_difference_as_percent_of_the_mean_size": 11.8, "mean_absolute_difference_in_changes_between_members_as_percent_of_their_mean_size": 23.5}, "LDA against r²SCAN+rVV10": {"on_each_member's_sign": {"agree": 3, "disagree": 0}, "on_each_pair's_order": {"agree": 3, "disagree": 0}, "mean_difference": 1.73, "mean_absolute_difference_as_percent_of_the_mean_size": 10.2, "mean_absolute_difference_in_changes_between_members_as_percent_of_their_mean_size": 11.7}}}, {"quantity": "the wurtzite phase's e33, in C/m²", "methods_and_checks": ["DFT, for one domain at 0 K, from structures that the learned potential PET-MAD proposed. Each functional has its own relaxations. Against measurements, the constants e of stress-free cells in r²SCAN+rVV10 had errors of −13 to +24% (14 values) in AlN and its alloys."], "members": [{"member": "n = 0 (Al32Sc16N48)", "r²SCAN+rVV10": 3.29, "r²SCAN": 3.17, "PBEsol": 3.61, "LDA": 3.81}, {"member": "n = 4 (Al28Sc16B4N48)", "r²SCAN+rVV10": 2.99, "r²SCAN": 2.81, "PBEsol": 3.36, "LDA": 3.6}, {"member": "n = 8 (Al24Sc16B8N48)", "r²SCAN+rVV10": 2.92, "r²SCAN": 2.8, "PBEsol": 3.16, "LDA": 3.24}], "agreement": {"margin": 0.015, "all methods": {"on_each_member's_sign": {"agree": 3, "disagree": 0}, "on_each_pair's_order": {"agree": 2, "disagree": 0, "too_close_to_tell": 1}}, "r²SCAN against r²SCAN+rVV10": {"on_each_member's_sign": {"agree": 3, "disagree": 0}, "on_each_pair's_order": {"agree": 2, "disagree": 0, "too_close_to_tell": 1}, "mean_difference": -0.14, "mean_absolute_difference_as_percent_of_the_mean_size": 4.6, "mean_absolute_difference_in_changes_between_members_as_percent_of_their_mean_size": 16.2}, "PBEsol against r²SCAN+rVV10": {"on_each_member's_sign": {"agree": 3, "disagree": 0}, "on_each_pair's_order": {"agree": 3, "disagree": 0}, "mean_difference": 0.31, "mean_absolute_difference_as_percent_of_the_mean_size": 10.1, "mean_absolute_difference_in_changes_between_members_as_percent_of_their_mean_size": 35.1}, "LDA against r²SCAN+rVV10": {"on_each_member's_sign": {"agree": 3, "disagree": 0}, "on_each_pair's_order": {"agree": 3, "disagree": 0}, "mean_difference": 0.483, "mean_absolute_difference_as_percent_of_the_mean_size": 15.8, "mean_absolute_difference_in_changes_between_members_as_percent_of_their_mean_size": 78.4}}}, {"quantity": "the wurtzite phase's d33 with its plane clamped, in pm/V", "methods_and_checks": ["DFT, for one domain at 0 K, from structures that the learned potential PET-MAD proposed. Each functional has its own relaxations. Against measurements, the constants d of stress-free cells in r²SCAN+rVV10 had errors of −22 to +28% (9 values) in AlN and its alloys."], "members": [{"member": "n = 0 (Al32Sc16N48)", "r²SCAN+rVV10": 20.3, "r²SCAN": 19.09, "PBEsol": 26.54, "LDA": 27.8}, {"member": "n = 4 (Al28Sc16B4N48)", "r²SCAN+rVV10": 18.31, "r²SCAN": 17.0, "PBEsol": 24.47, "LDA": 25.55}, {"member": "n = 8 (Al24Sc16B8N48)", "r²SCAN+rVV10": 17.12, "r²SCAN": 16.32, "PBEsol": 20.86, "LDA": 20.22}], "agreement": {"margin": 0.05, "all methods": {"on_each_member's_sign": {"agree": 3, "disagree": 0}, "on_each_pair's_order": {"agree": 3, "disagree": 0}}, "r²SCAN against r²SCAN+rVV10": {"on_each_member's_sign": {"agree": 3, "disagree": 0}, "on_each_pair's_order": {"agree": 3, "disagree": 0}, "mean_difference": -1.11, "mean_absolute_difference_as_percent_of_the_mean_size": 6.0, "mean_absolute_difference_in_changes_between_members_as_percent_of_their_mean_size": 16.0}, "PBEsol against r²SCAN+rVV10": {"on_each_member's_sign": {"agree": 3, "disagree": 0}, "on_each_pair's_order": {"agree": 3, "disagree": 0}, "mean_difference": 5.38, "mean_absolute_difference_as_percent_of_the_mean_size": 29.0, "mean_absolute_difference_in_changes_between_members_as_percent_of_their_mean_size": 78.6}, "LDA against r²SCAN+rVV10": {"on_each_member's_sign": {"agree": 3, "disagree": 0}, "on_each_pair's_order": {"agree": 3, "disagree": 0}, "mean_difference": 5.95, "mean_absolute_difference_as_percent_of_the_mean_size": 32.0, "mean_absolute_difference_in_changes_between_members_as_percent_of_their_mean_size": 138.4}}}, {"quantity": "the wurtzite phase's thickness coupling kt², in %", "methods_and_checks": ["DFT, for one domain at 0 K, from structures that the learned potential PET-MAD proposed. Each functional has its own relaxations. Against measurements, the coupling of stress-free cells in r²SCAN+rVV10 had errors of −4 to +94% (7 values) in AlN and its alloys."], "members": [{"member": "n = 0 (Al32Sc16N48)", "r²SCAN+rVV10": 33.6, "r²SCAN": 31.6, "PBEsol": 39.6, "LDA": 42.1}, {"member": "n = 4 (Al28Sc16B4N48)", "r²SCAN+rVV10": 25.8, "r²SCAN": 23.2, "PBEsol": 31.8, "LDA": 34.6}, {"member": "n = 8 (Al24Sc16B8N48)", "r²SCAN+rVV10": 23.9, "r²SCAN": 22.3, "PBEsol": 26.9, "LDA": 27.2}], "agreement": {"margin": 0.15, "all methods": {"on_each_member's_sign": {"agree": 3, "disagree": 0}, "on_each_pair's_order": {"agree": 3, "disagree": 0}}, "r²SCAN against r²SCAN+rVV10": {"on_each_member's_sign": {"agree": 3, "disagree": 0}, "on_each_pair's_order": {"agree": 3, "disagree": 0}, "mean_difference": -2.07, "mean_absolute_difference_as_percent_of_the_mean_size": 7.4, "mean_absolute_difference_in_changes_between_members_as_percent_of_their_mean_size": 10.3}, "PBEsol against r²SCAN+rVV10": {"on_each_member's_sign": {"agree": 3, "disagree": 0}, "on_each_pair's_order": {"agree": 3, "disagree": 0}, "mean_difference": 5.0, "mean_absolute_difference_as_percent_of_the_mean_size": 18.0, "mean_absolute_difference_in_changes_between_members_as_percent_of_their_mean_size": 30.9}, "LDA against r²SCAN+rVV10": {"on_each_member's_sign": {"agree": 3, "disagree": 0}, "on_each_pair's_order": {"agree": 3, "disagree": 0}, "mean_difference": 6.87, "mean_absolute_difference_as_percent_of_the_mean_size": 24.7, "mean_absolute_difference_in_changes_between_members_as_percent_of_their_mean_size": 56.7}}}, {"quantity": "the wurtzite phase's C33, in GPa", "methods_and_checks": ["DFT, for one domain at 0 K, from structures that the learned potential PET-MAD proposed. Each functional has its own relaxations. Against measurements, the stiffness of stress-free cells in r²SCAN+rVV10 had errors of −16 to +14% (19 values) in AlN and its alloys."], "members": [{"member": "n = 0 (Al32Sc16N48)", "r²SCAN+rVV10": 162.0, "r²SCAN": 166.0, "PBEsol": 136.0, "LDA": 137.0}, {"member": "n = 4 (Al28Sc16B4N48)", "r²SCAN+rVV10": 164.0, "r²SCAN": 166.0, "PBEsol": 137.0, "LDA": 141.0}, {"member": "n = 8 (Al24Sc16B8N48)", "r²SCAN+rVV10": 171.0, "r²SCAN": 172.0, "PBEsol": 152.0, "LDA": 160.0}], "agreement": {"margin": 1.5, "all methods": {"on_each_member's_sign": {"agree": 3, "disagree": 0}, "on_each_pair's_order": {"agree": 2, "disagree": 0, "too_close_to_tell": 1}}, "r²SCAN against r²SCAN+rVV10": {"on_each_member's_sign": {"agree": 3, "disagree": 0}, "on_each_pair's_order": {"agree": 2, "disagree": 0, "too_close_to_tell": 1}, "mean_difference": 2.33, "mean_absolute_difference_as_percent_of_the_mean_size": 1.4, "mean_absolute_difference_in_changes_between_members_as_percent_of_their_mean_size": 33.3}, "PBEsol against r²SCAN+rVV10": {"on_each_member's_sign": {"agree": 3, "disagree": 0}, "on_each_pair's_order": {"agree": 2, "disagree": 0, "too_close_to_tell": 1}, "mean_difference": -24.0, "mean_absolute_difference_as_percent_of_the_mean_size": 14.5, "mean_absolute_difference_in_changes_between_members_as_percent_of_their_mean_size": 88.9}, "LDA against r²SCAN+rVV10": {"on_each_member's_sign": {"agree": 3, "disagree": 0}, "on_each_pair's_order": {"agree": 3, "disagree": 0}, "mean_difference": -19.7, "mean_absolute_difference_as_percent_of_the_mean_size": 11.9, "mean_absolute_difference_in_changes_between_members_as_percent_of_their_mean_size": 155.6}}}]}